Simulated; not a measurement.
{"formula": "HoPO4", "space_group": "I4_1/amd", "property": "relaxed structure and ground state", "method": {"name": "MS2", "program": "VASP 6.6.1", "in_general": "The crystal is relaxed with density functional theory in VASP, a plane-wave PAW code, using MS2, a meta-GGA functional, with spin. DFT starts from a learned potential's guess (PET-MAD or PET-OMat) where that lies near the starting structure, and from the starting structure too where the guess goes far. A few collinear magnetic orders are tried wherever a moment survives, and the relaxation keeps the starting symmetry unless such an order lowers it. All this is at 0 K, for perfectly ordered crystals, without zero-point energy, spin–orbit coupling, a Hubbard U or long-range dispersion forces. VASP gives the energies, forces and stresses, and our own optimiser moves the atoms and the cell, with the stress corrected for the finite cutoff. In our tests, runs on one structure settled in states up to 0.17 eV per atom apart, and volumes were up to 8% too small.", "caveats": ["Holding 4f in the core can leave false steps in formation energy against La and Lu, which keep it in the valence. We haven't measured them in MS2. A frozen 4f shell overstates the lanthanides' contraction. In our r²SCAN tests against measured cells, insulators' volumes were typically 2% too large with Pr or Nd and 1 to 2% too small with Dy to Tm, against 0.5% too large with Y, La or Lu.", "Our PAW files hold the 4f electrons of Ho in the core, as those of a trivalent ion, so its 4f moments and levels are left out unless a method treats that shell by name."]}, "notes": ["Ho is calculated as trivalent, with its 4f electrons held in the core, so their moment and levels are left out.", "Holding 4f in the core can leave false steps in formation energy against La and Lu, which keep it in the valence. We haven't measured them in MS2. A frozen 4f shell overstates the lanthanides' contraction. In our r²SCAN tests against measured cells, insulators' volumes were typically 2% too large with Pr or Nd and 1 to 2% too small with Dy to Tm, against 0.5% too large with Y, La or Lu."], "values": {"volume_Å3_per_atom": 11.68, "density_g_per_cm3": 6.16, "formation_energy_eV_per_atom": -3.12, "band_gap_eV": 6.56, "least_direct_gap_eV": 6.62, "magnetic_order_without_4f_moments": "none"}, "structure": {"origin_choice": 2, "cell": {"a": 6.853, "c": 5.97}, "sites": [["Ho", "4a", 0, 0.75, 0.125], ["P", "4b", 0, 0.25, 0.375], ["O", "16h", 0, 0.0745, 0.2139]], "relaxed_in": "MS2", "starting_structure": "a measured one from the Crystallography Open Database", "before_relaxation": {"space_group": "I4_1/amd", "origin_choice": 2, "cell": {"a": 6.877, "c": 6.018}, "sites": [["Ho", "4a", 0, 0.75, 0.125], ["P", "4b", 0, 0.25, 0.375], ["O", "16h", 0, 0.0757, 0.2165]]}}, "measured": ["Measured at an unlisted temperature: a = 6.877 Å and c = 6.018 Å (Ni et al., American Mineralogist 80, 21, 1995; COD 9001657). The relaxed volume is 1.5% smaller. In the measured cell, the relaxed fractional coordinates put every atom within 0.02 Å of its measured place."], "notes_on_the_results": {"notes": ["Relaxed HoPO₄: space group I4_1/amd, 12 atoms in the primitive cell, 11.68 Å³ per atom, 6.16 g/cm³", "Neighbours: Ho has 8 O (4 at 2.29 and 4 at 2.35 Å) [distorted HoO₈ triangular dodecahedron]. P has 4 O at 1.54 Å. O has 1 P at 1.54 Å and 2 Ho at 2.29 and 2.35 Å. The shortest Ho–Ho distance is 3.74 Å.", "Formation energy: −3.120 eV per atom, from hcp Ho (space group P6_3/mmc), black P (space group Cmce; measured enthalpies usually start from red P or else from white P, which lies higher) and O₂ molecules.", "Magnetism: no moments survive from a start with parallel spins. Ho's 4f moment is left out, since its 4f electrons are held in the core.", "Band gap (MS2): 6.56 eV, indirect, from Γ to a point near k = (0.35, 0.35, 0). The least direct gap is 6.62 eV, at Γ. Here k is in the reciprocal axes of the conventional cell."]}, "run_times": {"this_calculation": ["VASP, MS2 single point, 2 runs (12 atoms): 2.2 min (144 k-points) and 2.5 min (32 k-points, spin-polarised, light settings) on 4 vCPUs (AMD EPYC).", "The learned potential PET-OMat, finite-difference Hessian to precondition DFT's relaxation (12 atoms): 9 s on 4 vCPUs (AMD EPYC).", "VASP, MS2 relaxation (12 atoms, 32 k-points, 3 steps): 3.0 min on 4 vCPUs (AMD EPYC).", "VASP, MS2 single point with band energies (12 atoms, 4×4×4 k-mesh, bands at 61 k-points): 6.3 min on 4 vCPUs (AMD EPYC).", "Together these used 57 vCPU-minutes."]}}